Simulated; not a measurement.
{"formula": "Na2ScBr5", "space_group": "Cmcm", "property": "relaxed structure and formation energy", "method": {"name": "r²SCAN+rVV10", "program": "dft"}, "notes": ["A learned potential took the relaxation's first steps, and DFT finished it. No distortion of lower symmetry was looked for, except any that an order of spins or orbitals brings, so the crystal may be unstable against one.", "The hull is built from a list of measured and predicted phases of these elements, in the same method. Most of those were relaxed by a learned potential and then loosely by DFT, which in a few left the potential's cell as it was.", "In our tests the cohesive energies of 22 transition metals missed by 0.4 eV per atom on average, and a compound carries its elements' errors in proportion.", "A label such as Br1 counts that element's sites, in the structure's order.", "The formation energy is relative to bcc Na, hcp Sc (ferromagnetic in r²SCAN+rVV10, unlike the real metal; the moments lower that metal by about 40 meV per Sc atom) and solid Br₂.", "Our list of phases has no other structure of this formula, so none was compared.", "The gap of a halide in r²SCAN+rVV10 is typically 25 to 35% too narrow, by our tests."], "values": {"formation_energy_eV_per_atom": -1.798, "energy_above_hull_meV_per_atom": 79, "cohesive_energy_eV_per_atom": 3.53, "band_gap_eV": 3.17, "gap_is_direct": false, "least_direct_gap_eV": 3.25, "density_g_per_cm3": 3.2, "volume_Å3_per_atom": 31.79, "magnetic_order": "none", "dimensions_of_bonding": 3, "is_polar": false, "nearest_neighbours_Å": {"Sc–Br": 2.55, "Na–Br": 2.83}, "neighbours": {"Na": "6 Br at 2.83 to 3.16 Å", "Sc": "6 Br (2 at 2.55, 2 at 2.68 and 2 at 2.78 Å) [ScBr₆ octahedron, angles 86 to 96°]", "Br1": "2 Sc at 2.78 Å (168° apart) and 2 Na at 3.11 Å", "Br2": "1 Sc at 2.55 Å and 2 Na at 2.87 and 2.95 Å", "Br3": "1 Sc at 2.68 Å and 3 Na (2 at 2.83 and 1 at 3.16 Å)"}, "lowest_mixture_of_other_formulas": [{"formula": "NaBr", "space_group": "Fm-3m", "share_of_atoms": 0.5, "formation_energy_eV_per_atom": -1.8, "structure_is_from": "the Materials Project"}, {"formula": "ScBr3", "space_group": "R-3", "share_of_atoms": 0.5, "formation_energy_eV_per_atom": -1.954, "structure_is_by_analogy": true}], "energy_above_that_mixture_meV_per_atom": 79}, "structure": {"cell": {"a": 5.523, "b": 13.637, "c": 13.507}, "sites": [["Na", "8f", 0, 0.1571, 0.0638], ["Sc", "4c", 0, 0.8127, 0.25], ["Br", "4c", 0, 0.291, 0.25], ["Br", "8f", 0, 0.0517, 0.6197], ["Br", "8f", 0, 0.3193, 0.603]], "relaxed_in": "r²SCAN+rVV10", "before_relaxation": {"source": "a calculated one from the Alexandria database", "space_group": "Cmcm", "cell": {"a": 5.533, "b": 14.423, "c": 13.786}, "sites": [["Na", "8f", 0, 0.1519, 0.064], ["Sc", "4c", 0, 0.8198, 0.25], ["Br", "4c", 0, 0.2942, 0.25], ["Br", "8f", 0, 0.0504, 0.6212], ["Br", "8f", 0, 0.3063, 0.605]]}}, "notes_on_the_results": {"notes": ["Through its 6 Br, Na shares edges with 3 Na and 3 Sc, and corners with 3 Na (Na–Br–Na 108 to 155°) and 1 Sc. Through its 6 Br, Sc shares edges with 6 Na, and corners with 2 Na and 2 Sc (Sc–Br–Sc 168°).", "No moments survive from a start with parallel spins.", "The band gap is indirect, from Γ to the zone-boundary point k = (0, 1, 0). The least direct gap lies at a point near k = (0.11, 0.04, 0). Here k is in the reciprocal axes of the conventional cell."], "on_the_method": {"known_error": "On compounds with a large volume per atom in our tests, it missed measured formation enthalpies by 0.06 eV per atom and volumes by 1.7% on average. Its competing phases and elements may have used any of our builds. Put on one zero, their energies agreed within 0.13 meV per atom in nine of ten, but about one magnetic run in fifty ended in another state."}}, "run_times": {"relaxation_and_ground_state": ["The learned potential PET-MAD, first guess at the structure, which DFT may not use (16 atoms): 8 s on 4 vCPUs (AMD EPYC).", "r²SCAN+rVV10 single point (16 atoms, 16 k-points, spin-polarised): 32 s on 4 vCPUs (Intel Xeon).", "r²SCAN+rVV10 single point (16 atoms, 80 k-points): 3 s on 16 vCPUs (AMD EPYC).", "r²SCAN+rVV10 relaxation (16 atoms, 16 k-points, 6 steps): 9 s on 16 vCPUs (Intel Xeon).", "r²SCAN+rVV10 single point with band energies, 4 runs (16 atoms, 16 k-points): from 4 s (bands at 23 k-points) to 10 s (bands at 26 k-points) on 16 vCPUs, summing to 24 s.", "Together these used 12 vCPU-minutes."]}}